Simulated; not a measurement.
{"formula": "Ca4Ag3Si", "space_group": "R-3m", "property": "Bader charges", "method": {"name": "r²SCAN, with Bader's analysis of the density", "program": "our DFT code", "known_error": "In our tests on over 100 crystals, our DFT code's and VASP's mean charges of an element differed by 0.01 e in the median, and by about 0.3 e at most, in perchlorates, where our DFT code's match a calculation with all the electrons."}, "notes": ["A Bader charge is not an oxidation state: in a salt it's usually smaller, and in an alloy it also counts how the atoms share the space.", "Our own script averages the atoms' charges, and gives any maximum of the density on a bond between two like atoms of a non-metal or metalloid to those atoms.", "Electrons between the atoms, as in an electride, count as an atom's unless the density has a maximum there."], "structure": {"cell": {"a": 5.145, "c": 25.596}, "sites": [["Ca", "6c", 0, 0, 0.1282], ["Ca", "6c", 0, 0, 0.3783], ["Ag", "3a", 0, 0, 0], ["Ag", "6c", 0, 0, 0.2555], ["Si", "3b", 0, 0, 0.5]], "relaxed_in": "r²SCAN", "starting_structure": "a calculated one from the Alexandria database"}, "values": {"mean_charges_e": {"Ca": 1.34, "Ag": -1.15, "Si": -1.94}, "mean_basin_volumes_Å3": {"Ca": 14.7, "Ag": 32.8, "Si": 38.4}}, "ground_state": {"method": "r²SCAN", "program": "our DFT code", "energy_above_hull_meV_per_atom": 39, "magnetic_order": "none"}, "run_times": {"this_property": ["Our DFT code, r²SCAN single point with Bader charges (8 atoms, 500 k-points): 18 s on 4 vCPUs (AMD EPYC)."]}}